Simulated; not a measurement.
{"formula": "Ag5(PO4)Te", "space_group": "P4/nmm", "property": "Seebeck coefficient against doping and temperature", "of": {"carriers": "electrons"}, "method": {"name": "Boltzmann equation at a constant relaxation time, on HSE06's bands with spin–orbit coupling, as our own script fitted them to its levels and r²SCAN's", "program": "The DFT code and BoltzTraP2 26.3.1", "known_error": "In our tests on 16 doped crystals with gaps under 1 eV in r²SCAN, it missed 66 measured coefficients by 20 μV/K in the median, and nine in ten by under 70."}, "notes": ["BoltzTraP2 interpolated the bands from 375 k-points that symmetry leaves distinct, and misses further points near the edges by about 1 meV.", "Each mass is that of one parabolic band with as many electrons and the same conductivity or Seebeck coefficient.", "The values without an axis are for grains of all orientations side by side.", "While one sign of carrier conducts, the coefficient depends on how the relaxation time changes with energy, and not on its length. The second set of values has scattering in proportion to the density of states, which in doped crystals missed measurements by more, nearly always falling short, and sometimes had the wrong sign.", "The highest power factor is sought among the dopings of 10¹⁷ to 10²¹ per cm³ that give the coefficient the carriers' own sign, and leave the Fermi level within 0.5 eV of the gap.", "Doping only moves the Fermi level in the static crystal's bands, which is crude at 10²¹ per cm³. Phonon drag and polarons are left out, and whether the crystal can be so doped or so heated isn't calculated.", "The remaining notes are on the crystal's structure and ground state.", "r²SCAN puts Cu's and Ag's filled d levels too high, so such a compound's gap is typically 0.8 to 1.5 eV too narrow, and can close."], "caution": "Some of these results are doubtful; see the notes after them.", "structure": {"origin_choice": 2, "cell": {"a": 6.986, "c": 7.387}, "sites": [["Ag", "2c", 0.25, 0.25, 0.0347], ["Ag", "8j", 0.0283, 0.0283, 0.2982], ["P", "2a", 0.75, 0.25, 0], ["O", "8i", 0.25, 0.5673, 0.8807], ["Te", "2c", 0.25, 0.25, 0.5112]], "relaxed_in": "r²SCAN", "starting_structure": "a calculated one from the Materials Project"}, "values": {"net_doping_per_cm3": [1e+18, 1e+19, 1e+20, 1e+21], "seebeck_coefficient_microvolt_per_K": {"300 K": [-343, -161, -49, null], "600 K": [-438, -247, -95, null], "900 K": [-497, -303, -133, null]}, "seebeck_coefficient_with_scattering_by_density_of_states_microvolt_per_K": {"300 K": [-289, -114, -23, null], "600 K": [-379, -189, -50, null], "900 K": [-434, -240, -78, null]}, "seebeck_coefficient_by_axis_microvolt_per_K": {"a": {"300 K": [-340, -158, -48, null], "600 K": [-436, -244, -93, null], "900 K": [-494, -300, -132, null]}, "c": {"300 K": [-346, -164, -51, null], "600 K": [-442, -250, -97, null], "900 K": [-501, -306, -135, null]}}, "conductivity_over_relaxation_time_1e18_per_ohm_m_s": {"300 K": [0.087, 0.84, 6.9, null], "600 K": [0.079, 0.77, 6.7, null], "900 K": [0.073, 0.72, 6.4, null]}, "conductivity_over_relaxation_time_by_axis_1e18_per_ohm_m_s": {"a": {"300 K": [0.077, 0.74, 5.9, null], "600 K": [0.069, 0.67, 5.7, null], "900 K": [0.062, 0.61, 5.4, null]}, "c": {"300 K": [0.11, 1.0, 9.1, null], "600 K": [0.1, 0.98, 8.8, null], "900 K": [0.093, 0.92, 8.4, null]}}, "undoped_seebeck_coefficient_microvolt_per_K": {"900 K": -71}, "undoped_seebeck_coefficient_with_scattering_by_density_of_states_microvolt_per_K": {"900 K": -703}, "undoped_seebeck_coefficient_by_axis_microvolt_per_K": {"a": {"900 K": 176}, "c": {"900 K": -721}}, "undoped_conductivity_over_relaxation_time_1e18_per_ohm_m_s": {"900 K": 0.0016}, "undoped_conductivity_over_relaxation_time_by_axis_1e18_per_ohm_m_s": {"a": {"900 K": 0.0017}, "c": {"900 K": 0.0013}}, "undoped_carriers_of_each_sign_per_cm3": {"900 K": 1.3e+16}, "fermi_level_above_the_conduction_band_bottom_eV": {"300 K": [-0.04, 0.04, 0.22, null], "600 K": [-0.13, 0.0, 0.2, null], "900 K": [-0.25, -0.07, 0.18, null]}, "conductivity_mass_in_electron_masses": {"300 K": [0.32, 0.34, 0.41, null], "600 K": [0.36, 0.36, 0.42, null], "900 K": [0.39, 0.39, 0.44, null]}, "seebeck_mass_in_electron_masses": {"300 K": [0.31, 0.31, 0.36, null], "600 K": [0.33, 0.33, 0.36, null], "900 K": [0.34, 0.35, 0.37, null]}, "highest_power_factor_over_relaxation_time_1e10_W_per_m_K2_s": {"300 K": 2.2, "600 K": 6.3, "900 K": 11}, "doping_at_that_power_factor_per_cm3": {"300 K": 2e+19, "600 K": 5e+19, "900 K": 1e+20}, "seebeck_coefficient_at_that_power_factor_microvolt_per_K": {"300 K": -130, "600 K": -127, "900 K": -133}, "gap_of_these_bands_eV": 1.37}, "ground_state": {"method": "r²SCAN", "program": "dft", "energy_above_hull_meV_per_atom": 0, "magnetic_order": "none"}, "notes_on_the_results": {"notes": ["The bands are r²SCAN's, corrected by a fit to HSE06's own levels at 36 k-points. Near the edges the fit misses a point that is left out of it by about 3 meV, on average.", "The bands have a gap of 1.37 eV, against a gap of 0.72 eV in r²SCAN with spin–orbit coupling.", "Within 0.3 eV of their bottom, the conduction bands have minima at Γ (one valley).", "The undoped values hang on the gap, and the coefficient above all on the assumption that electrons and holes have the same relaxation time. At 900 K they hold only for a perfect crystal, since a real one's defects can outnumber so few carriers. At 300 and 600 K the gap is too wide for the sums to give them.", "A null Seebeck coefficient at one doping is where the Fermi level would lie over 0.5 eV beyond the gap, which wasn't calculated."]}, "run_times": {"this_property": ["r²SCAN+SOC single point with band energies, 11 runs (22 atoms, 54 k-points): from 20 s (bands at 6 k-points) to 70 s (bands at 54 k-points) on 16 vCPUs (AMD EPYC), summing to 8.9 min.", "Gaussian-process model of a hybrid's correction to the bands, 3 runs: 2 s each on 4 vCPUs (AMD EPYC), summing to 6 s.", "HSE06+SOC single point with band energies, 5 runs (22 atoms, 3×3×3 k-mesh, bands at 6 k-points, light settings): 3.0 to 3.9 min each on 16 vCPUs (AMD EPYC), summing to 17 min.", "BoltzTraP2, band interpolation and Boltzmann transport (22 atoms, 5 bands, 375 irreducible k-points): 7 s on 4 vCPUs (AMD EPYC).", "BoltzTraP2, band interpolation and search for valleys (22 atoms, 5 bands, 375 irreducible k-points): 6 s on 4 vCPUs (AMD EPYC).", "Together these used 7.0 vCPU-hours."]}}